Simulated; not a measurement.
{"formula": "La12Co5Pt", "space_group": "C2/m", "property": "Bader charges", "method": {"name": "r²SCAN+rVV10, with Bader's analysis of the density", "program": "our DFT code", "known_error": "In our tests on over 100 crystals, our DFT code's and VASP's mean charges of an element differed by 0.01 e in the median, and by about 0.3 e at most, in perchlorates, where our DFT code's match a calculation with all the electrons."}, "notes": ["Sites are numbered by element in the order of the structure's list, and are given only where an element's atoms differ by 0.05 e or more.", "A Bader charge is not an oxidation state: in a salt it's usually smaller, and in an alloy it also counts how the atoms share the space.", "Our own script averages the atoms' charges, and gives any maximum of the density on a bond between two like atoms of a non-metal or metalloid to those atoms.", "Electrons between the atoms, as in an electride, count as an atom's unless the density has a maximum there.", "The values leave out spin–orbit coupling.", "The remaining notes are on the crystal's structure and ground state.", "r²SCAN puts the magnetic metals Cr, Fe and Co too low in energy beside many of their compounds, so one that has been made can seem unstable, most of all where that element is among its competing phases."], "caution": "The crystal's structure or ground state is in some doubt; see the notes after the results.", "structure": {"cell": {"a": 7.102, "b": 12.348, "c": 12.739, "beta": 100.25}, "sites": [["La", "4i", 0.1837, 0, 0.6174], ["La", "4i", 0.373, 0, 0.1189], ["La", "8j", 0.1335, 0.1653, 0.8887], ["La", "8j", 0.2112, 0.3235, 0.6178], ["Co", "2a", 0, 0, 0], ["Co", "4g", 0, 0.3346, 0], ["Co", "4h", 0, 0.1664, 0.5], ["Pt", "2d", 0, 0.5, 0.5]], "relaxed_in": "r²SCAN+rVV10", "starting_structure": "a calculated one from the Alexandria database"}, "values": {"mean_charges_e": {"La": 0.8, "Co": -1.54, "Pt": -1.88}, "charges_of_unlike_sites_e": {"La1": 0.82, "La2": 0.82, "La3": 0.73, "La4": 0.84}, "mean_basin_volumes_Å3": {"La": 32.5, "Co": 25.1, "Pt": 34.1}}, "ground_state": {"method": "r²SCAN+rVV10", "program": "our DFT code", "energy_above_hull_meV_per_atom": 125, "magnetic_order": "ferromagnetic"}, "notes_on_the_results": {"notes": ["The remaining notes are on the crystal's structure and ground state.", "DFT often gives a metal weak moments that the real one lacks, so this one's may not be real."]}, "run_times": {"this_property": ["Our DFT code, r²SCAN+rVV10 single point with Bader charges, 2 runs (18 atoms, 196 k-points, spin-polarised): 3.6 to 9.1 min each on 16 vCPUs (Intel Xeon)."]}}